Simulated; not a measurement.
{"formula": "Zr6CoAl2", "space_group": "P-62m", "property": "plasma frequency and Fermi velocity", "method": {"name": "r²SCAN", "program": "The DFT code and BoltzTraP2 26.3.1", "known_error": "In our tests on 28 metals, its plasma frequencies missed the measured ones by 13% in the median and were mostly too high, most of all in the magnets Fe and FeSn, at 1.7 and 2.6 times the measured."}, "notes": ["BoltzTraP2 interpolated the bands from 132 irreducible k-points. The sums over the Fermi surface are at 300 K, without spin–orbit coupling. The plasma frequency is Drude's, unscreened. All electrons are taken to have one mean free path λ, which isn't calculated. Correlations that make electrons heavier are left out.", "These are the figures of the magnetic order that is given, and can change much with that order.", "The remaining notes are on the crystal's structure and ground state.", "r²SCAN puts the magnetic metals Cr, Fe and Co too low in energy beside many of their compounds, so one that has been made can seem unstable, most of all where that element is among its competing phases."], "caution": "The crystal's structure or ground state is in some doubt; see the notes after the results.", "structure": {"cell": {"a": 7.929, "c": 3.336}, "sites": [["Zr", "3f", 0.4018, 0, 0], ["Zr", "3g", 0.752, 0, 0.5], ["Co", "1a", 0, 0, 0], ["Al", "2d", "1/3", "2/3", 0.5]], "relaxed_in": "r²SCAN", "starting_structure": "a calculated one from the Materials Project"}, "values": {"plasma_frequency_eV": 3.54, "rms_fermi_velocity_1e5_m_per_s": 3.1, "resistivity_times_mean_free_path_1e-16_ohm_m2": 14.0, "lowest_plasma_frequency_eV": 2.11, "highest_plasma_frequency_eV": 5.36, "resistivity_times_mean_free_path_along_best_axis_1e-16_ohm_m2": 7.36, "resistivity_times_mean_free_path_along_worst_axis_1e-16_ohm_m2": 25.7, "spin_polarisation_of_current_percent": 22}, "ground_state": {"method": "r²SCAN", "program": "dft", "energy_above_hull_meV_per_atom": 9, "magnetic_order": "ferromagnetic", "kind_of_order_is_decided_in_this_method": false}, "notes_on_the_results": {"notes": ["The plasma frequency is 2.11 eV in the ab plane and 5.36 along c, with a root mean square of 3.54.", "The resistivity times λ is 25.7 × 10⁻¹⁶ Ω m² in the ab plane and 7.36 along c, with a harmonic mean of 14.0.", "The mean plasma frequency is 2.77 eV for the majority spin and 2.20 eV for the minority spin, which add in squares. In these sums the two spins have 0.44 and 0.57 states per eV and atom, with root-mean-square velocities of 3.69 and 2.57 × 10⁵ m/s. With one relaxation time, the current's spin polarisation is 22%, in favour of the majority spin.", "The remaining notes are on the crystal's structure and ground state.", "The magnetic order is undecided, since the lowest states are too close to rank with confidence. DFT often gives a metal weak moments that the real one lacks, so this one's may not be real."]}, "run_times": {"this_property": ["r²SCAN single point with band energies, 3 runs (9 atoms, 735 k-points, spin-polarised): from 45 s (bands at 132 k-points) to 71 s (bands at 320 k-points) on 16 vCPUs (AMD EPYC), summing to 3.0 min.", "BoltzTraP2, band interpolation and Boltzmann transport, 2 runs (9 atoms, 19 bands): 5 s (56 irreducible k-points) and 5 s (132 irreducible k-points) on 4 vCPUs (AMD EPYC).", "Together these used 48 vCPU-minutes."]}}